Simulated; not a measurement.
{"formula": "BaPtH6", "space_group": "R-3m", "property": "refractive index and optical absorption", "method": {"name": "r²SCAN by independent particles, moved to HSE06's gap, without excitons, local fields, phonons or spin–orbit coupling", "program": "dft", "known_error": "In our tests on 54 crystals with direct gaps over 1.2 eV, it missed the refractive index measured below the gap by 3% on average, while Abbe numbers were about a quarter too high, and absorption near the edge was often only half the measured."}, "notes": ["The onsets share the error of HSE06's gap. In our tests on nine compounds of Pd, Pt or Ir without moments, none an oxide, fluoride or chloride, HSE06 missed the measured gap by 0.3 eV on average, either way.", "Coordinates of k are in the reciprocal axes of the conventional cell.", "The remaining notes are on the crystal's structure and ground state.", "The gap in r²SCAN is typically 20 to 30% too narrow, by our tests.", "With spin–orbit coupling a gap in r²SCAN is usually too narrow, so it needn't be nearer the real one than the gap without."], "values": {"refractive_index_at_long_wavelengths": 2.06, "electronic_permittivity": 4.22, "refractive_index_at_589_nm": 2.13, "refractive_index_at_589_nm_by_polarisation": {"across c": 2.12, "along c": 2.13}, "birefringence_at_long_wavelengths": 0.005, "birefringence_at_589_nm": 0.007, "abbe_number": 20, "onset_of_direct_absorption_at_1_per_μm_eV": 4.16, "onset_above_band_gap_eV": 0.24, "onset_of_direct_absorption_at_10_per_μm_eV": 4.25, "direct_absorption_at_589_nm_per_μm": 0, "efficiency_of_an_ideal_solar_cell_0.5_μm_thick_by_direct_absorption_percent": 0.0}, "structure": {"cell": {"a": 5.09, "c": 12.768}, "sites": [["Ba", "3a", 0, 0, 0], ["Pt", "3b", 0, 0, 0.5], ["H", "18h", 0.154, 0.846, 0.4288]], "relaxed_in": "r²SCAN", "starting_structure": "a calculated one, made by putting other elements into a structure from the Materials Project or the Crystallography Open Database and relaxing it with the learned potential PET-OMat"}, "ground_state": {"method": "r²SCAN", "program": "dft", "energy_above_hull_meV_per_atom": 0, "magnetic_order": "none"}, "notes_on_the_results": {"notes": ["Every transition is moved up by 0.60 eV, which makes the least direct gap 4.16 eV, as in HSE06. The band gap in HSE06 is 3.92 eV, and without phonons nothing is absorbed between the two.", "The transition across r²SCAN's least direct gap, at the zone-boundary point k = (0, 0.5, 1), is allowed: its Kane energy 2|p|²/m is 3.95 eV, as a mean over polarisations (3.4 across c and 5.1 along c).", "Up to 11 eV, the mean ε₂, smoothed by 0.1 eV, has peaks of 4.7 at 5.9 eV and 4.7 at 8.6 eV.", "Spin–orbit coupling, which is left out, narrows the band gap by 0.22 eV, but hardly changes the least direct one."]}, "run_times": {"this_property": ["HSE06 single point (8 atoms, 4×4×4 k-mesh): 4 s on 16 vCPUs (AMD EPYC).", "r²SCAN single point with independent-particle optics (8 atoms, 6×6×6 k-mesh, 50 bands, k·p interpolation between the k-points): 15 s on 4 vCPUs (AMD EPYC).", "r²SCAN single point with independent-particle optics (8 atoms, 6×6×6 k-mesh, 1 k-point for the optics, 24 empty bands): 5 s on 4 vCPUs (AMD EPYC).", "Together these used 2.4 vCPU-minutes."]}}